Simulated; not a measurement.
{"formula": "Cu2ZnTeO6", "space_group": "C2/c", "property": "effective masses", "method": {"name": "r²SCAN without spin–orbit coupling or phonons, as the bare bands' conductivity masses, averaged over each edge's carriers at 300 K", "program": "The DFT code and BoltzTraP2 26.3.1", "known_error": "We have no test on magnets or on bands as narrow as its electrons' and holes', whose masses depend strongly on the functional, and whose real carriers often hop as small polarons."}, "notes": ["A carrier's mass is the harmonic mean over directions.", "The distance to the next band is the least at one k-point, among the states within 0.1 eV of the edge.", "The moments are held in their order, which a real crystal may have lost at 300 K. Another order, even of nearly the same energy, can halve or double a heavy mass.", "The remaining notes are on the crystal's structure and ground state.", "r²SCAN can choose the wrong magnetic order, or give one to a crystal that really has none."], "caution": "Some of these results are doubtful; see the notes after them.", "structure": {"cell": {"a": 9.755, "b": 7.592, "c": 7.001, "beta": 104.87}, "sites": [["Cu", "8f", 0.1735, -0.0123, 0.068], ["Zn", "4e", 0, 0.3468, 0.25], ["Te", "4e", 0, 0.7424, 0.25], ["O", "8f", -0.0236, 0.2054, 0.0147], ["O", "8f", 0.1309, 0.4489, 0.8219], ["O", "8f", 0.1546, 0.0888, 0.8163]], "relaxed_in": "r²SCAN", "starting_structure": "a calculated one from the Alexandria database"}, "values": {"electron_mass_mₑ": 6.1, "electron_masses_by_direction_mₑ": {"at 7° from a": 3.9, "at 7° from the normal to the ab plane": 6.1, "along b": 14}, "electron_density_of_states_mass_mₑ": 12, "effective_density_of_conduction_states_at_300_K_per_cm3": 1e+21, "distance_to_the_next_conduction_band_of_its_spin_eV": 0.0, "hole_mass_mₑ": 5.4, "hole_masses_by_direction_mₑ": {"at 5° from the normal to the bc plane": 3.2, "at 5° from c": 6.0, "along b": 13}, "hole_density_of_states_mass_mₑ": 12, "effective_density_of_valence_states_at_300_K_per_cm3": 1.1e+21, "distance_to_the_next_valence_band_of_its_spin_eV": 0.0}, "ground_state": {"method": "r²SCAN", "program": "dft", "energy_above_hull_meV_per_atom": 42, "magnetic_order": "antiferromagnetic"}, "notes_on_the_results": {"notes": ["Two bands of one spin meet at the valence top, to within 5 meV.", "The gap of these bands, 1.46 eV, is well under HSE06's, 3.16, but HSE06 can overstate the gaps of such compounds, so either may be the nearer.", "The magnetic cell is twice as large as the crystal's primitive cell. That folds the bands, so the next band can be the same one, brought from another wavevector.", "The remaining notes are on the crystal's structure and ground state.", "The crystal's relaxation moved far from the starting structure.", "Without a U, the gap in r²SCAN of a compound with moments on an open d shell can be several times too narrow."]}, "run_times": {"this_property": ["r²SCAN single point with band energies, 10 runs (40 atoms, 72 k-points, spin-polarised): from 31 s (bands at 2 k-points) to 2.4 min (bands at 160 k-points) on 16 vCPUs (AMD EPYC), summing to 17 min.", "BoltzTraP2, band interpolation and Boltzmann transport (40 atoms, 22 bands, 535 irreducible k-points): 8 s on 4 vCPUs (AMD EPYC).", "Together these used 4.6 vCPU-hours."]}}